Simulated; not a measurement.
{"formula": "Cs2NaErCl6", "space_group": "Fm-3m", "property": "point defect", "of": {"defect": "Cs vacancy"}, "method": {"name": "r²SCAN+rVV10 supercell at one k-point, searched from several starting structures in PBEsol, corrected for its size, and set against HSE06's band edges", "program": "VASP 6.6.1, with our DFT code for the band edges and the permittivity, and pydefect 0.10.1 for the correction", "known_error": "This sort of defect wasn't checked systematically, but donors' levels deeper than 0.1 eV were 0.4 eV from measured ones on average, and anion vacancies' 0.6 eV, and localised holes were up to 0.8 eV too deep; formation energies were 0.5 eV off for Schottky and Frenkel pairs, nearly all in halides, and a like calculation of neutral oxygen vacancies was 0.8 eV off."}, "notes": ["Charges from +1 to −1 were calculated, in a supercell of 50 atoms whose images lie 10.6 Å apart. There, at one mean-value k-point, away from Γ, VASP relaxed eight defect structures with PBEsol, and then, with r²SCAN+rVV10, the best at each charge that the defect held. A relaxation stops, often at its first step in the second functional, once it is predicted to gain under 4 meV more in the first or 8 meV in the second, and that gain is counted. One that runs out of steps may have up to 50 meV left. The size correction (after Kumagai and Oba) uses a static permittivity of 7.1.", "The remaining notes are on the crystal's structure and ground state.", "Er is calculated as trivalent, with its 4f electrons held in the core, so their moment and levels are left out. Its PAW file is pslibrary's, regenerated with an added f projector that was set by agreement with VASP.", "The gap in r²SCAN+rVV10 is usually too narrow, but the 4f levels that are left out, above all Pr's and Tb's, can really lie inside a wide gap, and make the real one narrower still."], "caution": "Some of these results are doubtful; see the notes after them.", "values": {"host_band_gap_eV": 6.71, "stable_charges": [0, -1], "further_charges_may_be_stable": true, "transition_levels": [{"charges": "0/-1", "above_valence_band_eV": 1.45, "below_conduction_band_eV": 5.26, "kind": "hole localised at the defect"}], "formation_energy_with_fermi_level_at_valence_band_top_eV": {"+1": 1.84, "0": 1.79, "-1": 3.24}, "formation_energy_with_fermi_level_in_mid_gap_eV": -0.12, "growth_for_these_energies": {"favours_the_defect": "most", "chemical_potentials_from_elements_at_0_K_eV": {"Cs": -3.96}, "in_equilibrium_with": ["Cl₂ gas at 1000 K and 1 bar", "solid NaCl from the Materials Project", "solid CsEr₂Cl₇ from the Materials Project"]}, "opposite_growth": {"chemical_potentials_from_elements_at_0_K_eV": {"Cs": -0.74}, "in_equilibrium_with": ["elemental Er", "solid NaCl from the Materials Project", "solid CsCl from the Materials Project"], "adds_to_formation_energy_eV": 3.22}, "unpaired_electrons": {"0": 1, "-1": 0}, "capture_of_a_carrier": {"charge_before": 0, "captures": "electron", "zero_phonon_line_eV": 5.27, "relaxation_energy_eV": 1.93, "mean_phonon_energy_meV": 25, "huang_rhys_factor": 75.8, "classical_barrier_to_nonradiative_capture_eV": 1.45, "emission_peak_if_radiative_eV": 3.34, "emission_width_at_300_K_eV": 0.77}}, "structure": {"cell": {"a": 10.59}, "sites": [["Cs", "8c", 0.25, 0.25, 0.25], ["Na", "4a", 0, 0, 0], ["Er", "4b", 0.5, 0.5, 0.5], ["Cl", "24e", 0.2555, 0, 0]], "relaxed_in": "r²SCAN+rVV10", "starting_structure": "a calculated one from the Materials Project"}, "ground_state": {"method": "r²SCAN+rVV10", "program": "our DFT code", "energy_above_hull_meV_per_atom": 0, "magnetic_order_without_4f_moments": "none"}, "notes_on_the_results": {"notes": ["Aligned by the mean electrostatic potential, HSE06's valence-band top lies 0.56 eV below r²SCAN+rVV10's, and its conduction-band bottom 0.31 eV above r²SCAN+rVV10's, whose gap is 5.85 eV with the supercell's settings. The 4f electrons of Er are held in the core, so any band edge, level or trapping that they would bring is left out. Unless it is said below, a deep level stays put while those edges move, so its depth changes by that edge's shift.", "At the level (0/−1) the hole is localised on a pair of Cl that were 3.72 Å apart. Its energy is taken from the orbital that it empties, in the distorted cell with that orbital filled, since r²SCAN would spread it out, and moves with the valence-band top from r²SCAN to HSE06. It isn't known whether the defect can turn positive, since no starting structure put a second hole into the first one's distortion.", "At a charge of −1, its 12 nearest Cl (at first 3.74 Å away) move about 0.1 Å outwards. At a charge of 0 the defect has the localised hole. It is shared by two Cl, which close from 3.72 to 2.69 Å and hold 49% of its orbital each.", "At a charge of +1 it or the atoms near it can rearrange, but the best such structure that was found misses being stable by 0.05 eV where it comes nearest: one Cl atom nearby moves 2.1 Å towards the site, and then has 2 Cl at 2.25 to 2.36 Å, while one other Cl atom moves 1.8 Å towards the site.", "At a charge of 0 the defect can capture an electron from the conduction-band bottom, which frees 5.27 eV. The atoms then move, by 8.6 amu^½ Å in mass-weighted distance, and give 1.93 eV to phonons, so the emission peaks at 3.34 eV. Of that relaxation, 0.38 eV is the correction for the cell's size, mostly for the ions' polarisation beyond it. The motion and its forces are only those within the cell. By the forces that set off that motion, the phonons' mean energy is 25 meV, and so the Huang–Rhys factor is 76. That makes the band 0.52 eV wide at half its height in the cold, and 0.77 eV at 300 K. The two states' parabolas cross 1.4 eV up, which is the classical barrier to capture without light. Any error in HSE06's gap passes into these energies. Stiff modes rule the phonons' mean energy, so the Huang–Rhys factor is a lower bound. The electron is taken from its band's edge, though by this method it first traps itself in this crystal, by 0.45 eV, which would lower the zero-phonon line by as much. In our tests in GaN, this method's emission peaks were 0.15 to 0.9 eV too low.", "With the Fermi level at the valence-band top, Na on Cs's site and a distant vacancy of Na together cost 0.7 eV less, so there this vacancy may turn into such a pair. By this method a hole also traps itself in the perfect crystal, by 0.93 eV, so no more than the rest of its depth binds it to the defect.", "Cl₂ is taken as no richer than at 1000 K and 1 bar, and all else is at 0 K. With the Fermi level less than 3.48 eV below the conduction-band bottom its energy is below zero, so it would form until it had pushed the Fermi level back.", "Only the nearest neighbours are listed, so longer bonds may be left out. HSE06 often makes so wide a gap too narrow, by a few tenths of an eV or, in the widest, by over 2 eV, so levels may lie further from one edge or both than is given, and one just inside the true gap may be missed. The edges' error also passes into the formation energies of charged states, and of those with a shallow or localised carrier."]}, "run_times": {"this_property": ["Our DFT code, r²SCAN single point, 2 runs (10 atoms): 7 s (3×3×3 k-mesh) and 7 s (5×5×5 k-mesh) on 4 vCPUs (AMD EPYC).", "Our DFT code, r²SCAN single point with band energies, 3 runs (10 atoms): from 7 s (3×3×3 k-mesh, bands at 2 k-points) to 10 s (3×3×3 k-mesh, bands at 20 k-points) on 4 vCPUs (AMD EPYC), summing to 26 s.", "Our DFT code, HSE06 single point (10 atoms, 16 k-points): 16 s on 16 vCPUs (AMD EPYC).", "Our DFT code, r²SCAN DFPT Γ-point phonons, permittivity and Born charges with their ground state (10 atoms, 3×3×3 k-mesh, 4×4×4 k-mesh for the field's response in a reduced basis, 10×10×10 k-mesh for the sum of the electric susceptibility): 4.0 min on 4 vCPUs (AMD EPYC).", "pydefect, finite-size charge corrections, 12 runs: 2 to 4 s each on 4 vCPUs, summing to 34 s.", "Its runs, timed or not, include those on the perfect crystal, and any on an element, but not those behind its hull of competing phases."]}}